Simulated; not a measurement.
{"formula": "ZnPt2O6", "space_group": "P-31m", "property": "Bader charges", "method": {"name": "r²SCAN, with Bader's analysis of the density", "program": "our DFT code", "known_error": "In our tests on over 100 crystals, our DFT code's and VASP's mean charges of an element differed by 0.01 e in the median, and by about 0.3 e at most, in perchlorates, where our DFT code's match a calculation with all the electrons."}, "notes": ["A Bader charge is not an oxidation state: in a salt it's usually smaller, and in an alloy it also counts how the atoms share the space.", "Our own script averages the atoms' charges, and gives any maximum of the density on a bond between two like atoms of a non-metal or metalloid to those atoms.", "Electrons between the atoms, as in an electride, count as an atom's unless the density has a maximum there.", "The values leave out spin–orbit coupling.", "The remaining notes are on the crystal's structure and ground state.", "Without a U, r²SCAN can turn an insulating oxide or halide with moments into a metal.", "r²SCAN can give a metal moments that are too large, or that the real one lacks, and can choose the wrong order."], "caution": "The crystal's structure or ground state is in some doubt; see the notes after the results.", "structure": {"cell": {"a": 5.154, "c": 4.284}, "sites": [["Zn", "1a", 0, 0, 0], ["Pt", "2d", "1/3", "2/3", 0.5], ["O", "6k", 0.3496, 0, 0.255]], "relaxed_in": "r²SCAN", "starting_structure": "a calculated one from the Alexandria database"}, "values": {"mean_charges_e": {"Zn": 1.45, "Pt": 1.8, "O": -0.84}, "mean_basin_volumes_Å3": {"Zn": 9.1, "Pt": 11.8, "O": 11.0}}, "ground_state": {"method": "r²SCAN", "program": "our DFT code", "energy_above_hull_meV_per_atom": 124, "magnetic_order": "ferromagnetic"}, "notes_on_the_results": {"notes": ["The remaining notes are on the crystal's structure and ground state.", "The Pt ions lie on a symmetry axis and, by a rough count from the net moment, may have their d level partly filled, and no run started from a Jahn–Teller distortion that alternates from ion to ion. So r²SCAN could have missed a gap that needs such a distortion, or an order of the orbitals or charges.", "Spin–orbit coupling takes the ground state's density of states at the Fermi level from 0.32 to 0.45 per eV per atom."]}, "run_times": {"this_property": ["Our DFT code, r²SCAN single point with Bader charges (9 atoms, 1,200 k-points, spin-polarised): 20 s on 16 vCPUs (AMD EPYC)."]}}